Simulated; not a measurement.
{"formula": "Sc6BSe5", "space_group": "C2/m", "property": "electric field gradients and quadrupole couplings", "method": {"name": "r²SCAN", "program": "dft", "known_error": "In our tests on 74 crystals, 83 quadrupole couplings of various elements lay typically 10% from the measured ones, and within 25% four times in five, though small ones can be far off."}, "notes": ["The gradients are for atoms at rest. Vzz is the tensor's principal value of largest size. A coupling is the size of eQVzz/h, for the isotope's tabulated quadrupole moment Q (Stone, IAEA, INDC(NDS)-0833, 2021). A site's number counts its element's sites in the structure's order."], "caution": "Some of these results are doubtful; see the notes after them.", "values": {"sites": {"Sc1": {"Vzz_1e21_V_per_m2": -2.42, "asymmetry": 0.08, "isotope": "45Sc", "quadrupole_coupling_size_MHz": 12.9, "highest_NQR_line_MHz": 2.75}, "Sc2": {"Vzz_1e21_V_per_m2": -2.52, "asymmetry": 0.07, "isotope": "45Sc", "quadrupole_coupling_size_MHz": 13.4, "highest_NQR_line_MHz": 2.87}, "B": {"Vzz_1e21_V_per_m2": -0.03}, "Se1": {"Vzz_1e21_V_per_m2": 4.82, "asymmetry": 0.94}, "Se2": {"Vzz_1e21_V_per_m2": -2.26, "asymmetry": 0.08}, "Se3": {"Vzz_1e21_V_per_m2": -3.05, "asymmetry": 0.07}}}, "structure": {"cell": {"a": 6.621, "b": 11.439, "c": 6.603, "beta": 109.48}, "sites": [["Sc", "4i", 0.2186, 0, 0.7725], ["Sc", "8j", 0.2223, 0.1478, 0.2246], ["B", "2a", 0, 0, 0], ["Se", "2d", 0, 0.5, 0.5], ["Se", "4g", 0, 0.3343, 0], ["Se", "4h", 0, 0.1736, 0.5]], "relaxed_in": "r²SCAN", "starting_structure": "a guess, made by putting other elements into another crystal's structure, and relaxing or resizing it with learned potentials"}, "ground_state": {"method": "r²SCAN", "program": "dft", "energy_above_hull_meV_per_atom": 0, "magnetic_order": "none"}, "notes_on_the_results": {"notes": ["By Löwdin's projections, B's p orbital along the axis of Vzz holds 1.00 electrons, and the two across it 1.00 each on average. These counts move charge from anions to cations, so they compare only between sites with like neighbours, and to about 0.03 electron. In our tests an imbalance of under 0.2 electron followed the gradient poorly.", "At Sc1, Sc2, Se1, Se2 and Se3, a coarser mesh of k-points may change the gradient by up to a quarter, or by 0.04 × 10²¹ V/m² where it is small.", "At B the asymmetry comes out as 0.09, with Vzz at 51° to its shortest bond (to Sc), and 11B's coupling and highest NQR line as 0.027 and 0.013 MHz. Only Vzz is given as a value, and it shows only that the gradient is near zero, since in a metal so small a one may be mostly the k-mesh's noise.", "Where the asymmetry is near 1, Vzz's sign and axis say little."]}, "run_times": {"this_property": ["r²SCAN single point with electric field gradients, 2 runs (12 atoms): 14 s (448 k-points) and 25 s (864 k-points) on 16 vCPUs (AMD EPYC).", "r²SCAN single point (12 atoms, 448 k-points): 21 s on 16 vCPUs (AMD EPYC).", "Together these used 16 vCPU-minutes."]}}